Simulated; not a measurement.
{"material": "NiGa on GaAs(001)", "family": "semiconductors under one contact", "design": {"semiconductor": "GaAs", "face": "(001)", "contact": "NiGa"}, "name": "NiGa on GaAs(001)", "semiconductor": "GaAs", "semiconductor_face": "(001)", "contact": "NiGa", "contact_structure": "CsCl type", "contact_space_group": "Pm-3m", "spin": "none, so any magnetic order is left out", "terminating_element": null, "segregated_element": null, "method": "Periodic cells of alternating semiconductor and contact, each with two interfaces and its own orientation of the contact, which takes the strain. The learned potential PET-MAD chose each cell's endings and arrangement. Our DFT code then relaxed all but the semiconductor's middle in r²SCAN (PAW, 480 eV). A barrier joins r²SCAN's Fermi level to the bulk's HSE06 band edges through the electrostatic potential in that middle, with spin–orbit coupling in the valence edge. It and the interface energy are means of the cell's two interfaces. The interface energy is against the bulk semiconductor and the strained contact, whose strain energy is the learned potential's, at the chemical potentials given, which are in the middle of any range that is left free, and against the pure element for any added atoms. That with no reservoir has each cell at the potentials that favour it least, of those that the two crystals allow. A relaxation has settled once its forces are under 0.12 eV/Å and the next step promises under 0.03 eV, or once they are under 0.35 eV/Å and two steps have gained under 0.03 eV.", "check_against_measurements": {"summary": "The calculated electron barriers were compared with 84 published values, for cleanly laid metals and a few silicides on 16 semiconductors, and their difference between two semiconductors under one contact was 0.42 eV off (root mean square), or 0.38 eV without two partly finished cases. Diamond, SiC, GaN and ZnO were then set aside, as their barriers had been 0.6 to 1.2 eV off in separate checks of changing the contact, and on the other eleven it was 0.30 eV off, against 0.58 eV for predicting none, with barriers that were 0.16 eV too low on average, and nearly 0.4 eV on ZnS, ZnTe and CdTe. The difference between two contacts on one III–V crystal was worse than predicting none, and so was that between two nitrides or other such compounds on Si or Ge. On Ge, counting a later comparison, six of the seven contacts that were calculated under 0.35 eV measure 0.49 to 0.60. The ordered alloys, InAs, GaSb, AlSb, AlP, BP, BAs, BeTe, CdSe, the polar faces of CdS, compound contacts on any of these but Si and Ge, hole barriers, interface energies and the effect of changing the face are unchecked.", "properties": {"electron barrier": {"bar": "missed, with an error in a change of 0.42 eV, against a bar of 0.40 and 1.50 for predicting no change, once two partly finished cases are counted", "least_change_taken_as_resolved": "0.45 eV"}}, "failed": {"a barrier's change between two contacts on one III–V crystal": "an error in a change of 0.22 eV, against a bar of 0.40 and 0.17 for predicting no change", "a barrier's change between two nitrides or other such compounds on Si or Ge": "an error in a change of 0.36 eV, against a bar of 0.40 and 0.26 for predicting no change"}}, "notes": ["arsenic's chemical potential is against its layers as r²SCAN relaxed them, which lie much further apart than in grey arsenic", "every interface is clean and at 0 K; the search lets the outer 3 to 4 Å of each crystal mix, which for a reactive metal can take up most or all of the contact, as that may be only 11 Å thick", "the search is short and can miss the lowest arrangement, and the barriers have no image lowering or band bending", "the k-mesh is shifted to leave out the zone's centre, so states at a band's very edge aren't sampled; a negative barrier means that the Fermi level lies in the band, and its size is rough", "VASP supplied the band edges' small steps from the k-mesh to the true extrema, and the spin–orbit shift"], "electron_barrier_eV": 0.67, "hole_barrier_eV": 0.56, "hse06_band_gap_eV": 1.23, "interface_energy_J_per_m2": 0.98, "interface_energy_with_no_reservoir_J_per_m2": 1.2, "values_are": "means over the cells", "cells_without_a_result": 0, "barrier_standard_error_eV": 0.08, "barrier_standard_error_is": "from the 0.14 eV by which such a contact's cells usually scatter", "chemical_potentials_against_the_elements_eV": {"Ga": -0.36, "As": -0.54, "Ni": -0.36}, "cells": [{"contact_face": "(100)", "contact_strains_percent": [-1.5, -1.5], "area_angstrom2": 64.3, "formula": "As36Ga64Ni36", "electron_barrier_eV": 0.58, "hole_barrier_eV": 0.65, "interface_energy_J_per_m2": 0.8, "k_mesh": [4, 4, 1], "largest_force_eV_per_angstrom": 0.021, "relaxation_settled": true, "thickest_mixed_layer_angstrom": 0.0, "contact_atoms": 68, "contact_atoms_over_3.6_angstrom_from_the_semiconductors": 48, "structure_from_the_learned_potential": {"lattice_angstrom": [[8.019, 0.0, 0.0], [0.0, 8.019, 0.0], [2.004, 2.019, 36.972]], "species": ["Ni", "Ni", "Ni", "Ni", "Ni", "Ni", "Ni", "Ni", "Ga", "Ga", "Ga", "Ga", "Ga", "Ga", "Ga", "Ga", "Ni", "Ni", "Ni", "Ni", "Ni", "Ni", "As", "As", "As", "As", "Ga", "Ga", "Ga", "Ga", "As", "As", "As", "As", "Ga", "Ga", "Ga", "Ga", "As", "As", "As", "As", "Ga", "Ga", "Ga", "Ga", "As", "As", "As", "As", "Ga", "Ga", "Ga", "Ga", "As", "As", "As", "As", "Ga", "Ga", "Ga", "Ga", "As", "As", "As", "As", "Ga", "Ga", "Ga", "Ga", "As", "As", "As", "As", "Ga", "Ga", "Ga", "Ga", "As", "As", "As", "As", "Ga", "Ga", "Ga", "Ga", "As", "As", "As", "As", "Ni", "Ni", "Ni", "Ni", "Ni", "Ni", "Ga", "Ga", "Ga", "Ga", "Ga", "Ga", "Ga", "Ga", "Ni", "Ni", "Ni", "Ni", "Ni", "Ni", "Ni", "Ni", "Ga", "Ga", "Ga", "Ga", "Ga", "Ga", "Ga", "Ga", "Ni", "Ni", "Ni", "Ni", "Ni", "Ni", "Ni", "Ni", "Ga", "Ga", "Ga", "Ga", "Ga", "Ga", "Ga", "Ga"], "cartesian_positions_angstrom": [[2.005, 1.994, -15.588], [6.015, 1.994, -15.583], [6.018, 6.004, -15.558], [2.008, 6.004, -15.561], [0.002, 7.962, -15.519], [0.003, 4.045, -15.517], [4.011, 7.963, -15.518], [4.013, 4.047, -15.516], [4.01, 1.994, -14.171], [0.003, 1.993, -14.171], [0.003, 6.006, -14.016], [4.012, 6.006, -14.016], [6.016, 7.947, -13.997], [6.018, 4.064, -13.996], [2.006, 7.947, -13.997], [2.008, 4.064, -13.996], [0.005, 3.923, -12.697], [4.011, 0.066, -12.696], [4.015, 3.923, -12.697], [0.001, 0.065, -12.696], [6.017, 1.998, -12.682], [2.007, 1.998, -12.68], [0.004, 6.004, -11.436], [4.013, 6.004, -11.436], [0.002, 1.996, -11.316], [4.013, 1.996, -11.316], [6.018, 6.009, -10.025], [2.007, 6.009, -10.024], [2.007, 2.0, -9.819], [6.018, 2.001, -9.818], [2.007, 7.965, -8.52], [6.018, 7.965, -8.52], [2.007, 4.053, -8.519], [6.017, 4.054, -8.518], [4.012, 4.015, -7.093], [4.012, 8.011, -7.095], [0.002, 4.015, -7.093], [0.002, -0.008, -7.094], [4.01, 6.013, -5.672], [4.01, 2.002, -5.682], [8.02, 6.013, -5.672], [8.02, 2.002, -5.682], [6.015, 2.005, -4.253], [6.015, 6.015, -4.253], [2.005, 2.005, -4.253], [2.005, 6.015, -4.253], [6.015, 4.01, -2.835], [6.015, 0.0, -2.835], [2.005, 4.01, -2.835], [2.005, 0.0, -2.835], [0.0, 0.0, -1.418], [0.0, 4.01, -1.418], [4.01, 0.0, -1.418], [4.01, 4.01, -1.418], [0.0, 2.005, 0.0], [0.0, 6.015, 0.0], [4.01, 2.005, 0.0], [4.01, 6.015, 0.0], [2.005, 6.015, 1.418], [2.005, 2.005, 1.418], [6.015, 6.015, 1.418], [6.015, 2.005, 1.418], [2.005, 0.0, 2.835], [2.005, 4.01, 2.835], [6.015, 0.0, 2.835], [6.015, 4.01, 2.835], [4.01, 4.01, 4.253], [4.01, 0.0, 4.253], [8.019, 4.01, 4.253], [8.019, 0.0, 4.253], [4.009, 6.015, 5.671], [4.009, 2.004, 5.671], [8.019, 6.014, 5.681], [8.019, 2.004, 5.681], [6.007, 2.005, 7.094], [6.007, 6.018, 7.095], [2.011, 2.005, 7.094], [2.011, 6.018, 7.094], [5.962, 4.01, 8.517], [2.053, 4.011, 8.517], [5.965, 8.02, 8.521], [2.049, 0.001, 8.521], [-0.002, 4.01, 9.81], [-0.003, 0.0, 9.825], [4.006, 0.002, 10.022], [4.006, 4.011, 10.023], [-0.001, 6.007, 11.313], [-0.001, 2.011, 11.313], [4.008, 6.016, 11.434], [4.007, 2.006, 11.434], [-0.001, 0.001, 12.661], [6.085, 6.013, 12.69], [6.085, 2.006, 12.69], [1.927, 6.01, 12.693], [1.927, 2.003, 12.693], [-0.001, 4.01, 12.689], [5.951, 8.019, 13.989], [2.063, 8.017, 13.99], [2.068, 4.007, 13.994], [5.947, 4.009, 13.993], [4.006, 2.001, 14.012], [4.005, 6.014, 14.012], [-0.004, 6.018, 14.166], [-0.004, 1.999, 14.166], [2.05, 2.002, 15.512], [5.964, 6.018, 15.512], [5.966, 2.005, 15.514], [2.048, 6.015, 15.513], [4.008, 0.0, 15.556], [4.009, 4.01, 15.554], [-0.0, 4.009, 15.579], [-0.003, 8.018, 15.589], [4.008, 2.007, 17.029], [2.006, 0.001, 17.0], [4.008, 6.014, 17.029], [2.005, 4.01, 17.0], [-0.0, 2.008, 17.006], [6.012, 0.002, 17.001], [-0.002, 6.012, 17.006], [6.014, 4.012, 16.999], [2.001, 2.011, 18.484], [0.0, 0.001, 18.478], [2.001, 6.012, 18.483], [-0.0, 4.011, 18.484], [6.019, 2.011, 18.483], [4.01, 0.002, 18.484], [6.019, 6.013, 18.484], [4.01, 4.012, 18.489], [4.011, 2.007, 19.966], [2.004, 0.002, 19.938], [4.011, 6.018, 19.966], [2.003, 4.012, 19.96], [0.0, 2.007, 19.966], [6.018, 0.003, 19.938], [0.001, 6.017, 19.966], [6.016, 4.013, 19.96]]}, "structure_relaxed_in_r2scan": {"lattice_angstrom": [[8.019, 0.0, 0.0], [0.0, 8.019, 0.0], [2.001, 2.014, 36.986]], "species": ["Ni", "Ni", "Ni", "Ni", "Ni", "Ni", "Ni", "Ni", "Ga", "Ga", "Ga", "Ga", "Ga", "Ga", "Ga", "Ga", "Ni", "Ni", "Ni", "Ni", "Ni", "Ni", "As", "As", "As", "As", "Ga", "Ga", "Ga", "Ga", "As", "As", "As", "As", "Ga", "Ga", "Ga", "Ga", "As", "As", "As", "As", "Ga", "Ga", "Ga", "Ga", "As", "As", "As", "As", "Ga", "Ga", "Ga", "Ga", "As", "As", "As", "As", "Ga", "Ga", "Ga", "Ga", "As", "As", "As", "As", "Ga", "Ga", "Ga", "Ga", "As", "As", "As", "As", "Ga", "Ga", "Ga", "Ga", "As", "As", "As", "As", "Ga", "Ga", "Ga", "Ga", "As", "As", "As", "As", "Ni", "Ni", "Ni", "Ni", "Ni", "Ni", "Ga", "Ga", "Ga", "Ga", "Ga", "Ga", "Ga", "Ga", "Ni", "Ni", "Ni", "Ni", "Ni", "Ni", "Ni", "Ni", "Ga", "Ga", "Ga", "Ga", "Ga", "Ga", "Ga", "Ga", "Ni", "Ni", "Ni", "Ni", "Ni", "Ni", "Ni", "Ni", "Ga", "Ga", "Ga", "Ga", "Ga", "Ga", "Ga", "Ga"], "cartesian_positions_angstrom": [[2.006, 1.997, -15.568], [6.016, 1.997, -15.57], [6.016, 6.006, -15.529], [2.006, 6.007, -15.522], [0.002, 7.949, -15.511], [0.002, 4.064, -15.511], [4.011, 7.949, -15.51], [4.011, 4.064, -15.511], [4.012, 1.997, -14.179], [0.0, 1.997, -14.179], [0.001, 6.007, -14.012], [4.012, 6.007, -14.011], [6.016, 7.95, -13.989], [6.016, 4.064, -13.989], [2.006, 7.948, -13.988], [2.007, 4.066, -13.989], [0.001, 3.927, -12.68], [4.011, 0.068, -12.68], [4.012, 3.927, -12.68], [0.001, 0.068, -12.68], [6.016, 1.997, -12.689], [2.006, 1.997, -12.696], [-0.001, 6.008, -11.434], [4.013, 6.008, -11.434], [0.002, 1.997, -11.317], [4.01, 1.997, -11.317], [6.016, 6.01, -10.045], [2.006, 6.01, -10.048], [2.006, 2.001, -9.83], [6.016, 2.001, -9.831], [2.006, 7.962, -8.525], [6.016, 7.963, -8.524], [2.006, 4.059, -8.524], [6.016, 4.058, -8.523], [4.01, 4.017, -7.1], [4.01, 8.008, -7.1], [0.001, 4.017, -7.1], [0.001, -0.011, -7.1], [4.01, 6.013, -5.667], [4.01, 2.003, -5.684], [8.02, 6.013, -5.667], [8.02, 2.003, -5.684], [6.015, 2.005, -4.253], [6.015, 6.015, -4.253], [2.005, 2.005, -4.253], [2.005, 6.015, -4.253], [6.015, 4.01, -2.835], [6.015, 0.0, -2.835], [2.005, 4.01, -2.835], [2.005, 0.0, -2.835], [0.0, 0.0, -1.418], [0.0, 4.01, -1.418], [4.01, 0.0, -1.418], [4.01, 4.01, -1.418], [0.0, 2.005, 0.0], [0.0, 6.015, 0.0], [4.01, 2.005, 0.0], [4.01, 6.015, 0.0], [2.005, 6.015, 1.418], [2.005, 2.005, 1.418], [6.015, 6.015, 1.418], [6.015, 2.005, 1.418], [2.005, 0.0, 2.835], [2.005, 4.01, 2.835], [6.015, 0.0, 2.835], [6.015, 4.01, 2.835], [4.01, 4.01, 4.253], [4.01, 0.0, 4.253], [8.019, 4.01, 4.253], [8.019, 0.0, 4.253], [4.008, 6.015, 5.667], [4.008, 2.004, 5.667], [8.018, 6.015, 5.684], [8.018, 2.005, 5.684], [6.004, 2.004, 7.099], [6.004, 6.016, 7.099], [2.012, 2.004, 7.099], [2.012, 6.016, 7.099], [5.959, 4.01, 8.52], [2.056, 4.01, 8.52], [5.961, 8.02, 8.525], [2.054, 0.0, 8.525], [-0.003, 4.01, 9.823], [-0.003, 0.001, 9.835], [4.007, 0.0, 10.046], [4.007, 4.01, 10.043], [-0.003, 6.01, 11.315], [-0.003, 2.01, 11.315], [4.006, 6.013, 11.431], [4.007, 2.007, 11.431], [-0.003, 0.001, 12.683], [6.086, 6.014, 12.677], [6.087, 2.008, 12.677], [1.926, 6.014, 12.677], [1.927, 2.007, 12.677], [-0.003, 4.011, 12.694], [5.949, 8.021, 13.982], [2.064, 8.02, 13.982], [2.065, 4.01, 13.986], [5.948, 4.011, 13.986], [4.007, 2.006, 14.008], [4.006, 6.015, 14.008], [-0.004, 6.017, 14.174], [-0.003, 2.004, 14.174], [2.065, 2.004, 15.506], [5.948, 6.018, 15.506], [5.949, 2.004, 15.506], [2.064, 6.017, 15.506], [4.007, 0.001, 15.516], [4.007, 4.011, 15.525], [-0.002, 4.011, 15.565], [-0.003, 8.02, 15.565], [4.007, 2.005, 17.029], [2.009, 0.001, 16.992], [4.007, 6.017, 17.029], [2.008, 4.011, 16.994], [-0.002, 2.007, 17.004], [6.004, 0.002, 16.992], [-0.003, 6.015, 17.003], [6.006, 4.011, 16.994], [1.998, 2.011, 18.49], [-0.003, 0.001, 18.478], [1.997, 6.011, 18.49], [-0.003, 4.011, 18.489], [6.017, 2.011, 18.489], [4.007, 0.002, 18.491], [6.017, 6.012, 18.49], [4.007, 4.011, 18.502], [4.007, 2.0, 19.988], [2.003, 0.001, 19.951], [4.007, 6.023, 19.988], [2.002, 4.011, 19.976], [-0.003, 2.0, 19.986], [6.011, 0.002, 19.951], [-0.002, 6.022, 19.986], [6.012, 4.011, 19.976]]}}, {"contact_face": "(110)", "contact_strains_percent": [4.5, -1.5], "area_angstrom2": 48.2, "formula": "As21Ga52Ni28", "electron_barrier_eV": 0.78, "hole_barrier_eV": 0.44, "interface_energy_J_per_m2": 1.0, "k_mesh": [6, 4, 1], "largest_force_eV_per_angstrom": 0.04, "relaxation_settled": true, "thickest_mixed_layer_angstrom": 0.0, "contact_atoms": 56, "contact_atoms_over_3.6_angstrom_from_the_semiconductors": 40, "structure_from_the_learned_potential": {"lattice_angstrom": [[4.01, 4.01, 0.0], [-8.019, 4.01, 0.0], [4.999, -1.012, 36.267]], "species": ["Ga", "Ga", "Ga", "Ga", "Ni", "Ni", "Ni", "Ni", "Ni", "Ni", "Ni", "Ga", "Ga", "Ga", "Ga", "Ni", "Ga", "Ga", "Ga", "As", "As", "As", "Ga", "Ga", "Ga", "As", "As", "As", "Ga", "Ga", "Ga", "As", "As", "As", "Ga", "Ga", "Ga", "As", "As", "As", "Ga", "Ga", "Ga", "As", "As", "As", "Ga", "Ga", "Ga", "As", "As", "As", "Ga", "Ga", "Ga", "As", "As", "As", "Ga", "Ga", "Ga", "Ni", "Ga", "Ga", "Ga", "Ga", "Ni", "Ni", "Ni", "Ni", "Ni", "Ni", "Ni", "Ga", "Ga", "Ga", "Ga", "Ni", "Ga", "Ni", "Ga", "Ni", "Ga", "Ni", "Ga", "Ni", "Ga", "Ni", "Ga", "Ni", "Ga", "Ni", "Ga", "Ni", "Ga", "Ni", "Ga", "Ni", "Ga", "Ni", "Ga"], "cartesian_positions_angstrom": [[-2.004, 6.025, -14.187], [-4.01, 4.019, -14.123], [-1.017, 1.023, -13.92], [1.017, 3.01, -13.919], [-4.515, 6.521, -14.111], [0.505, 5.526, -14.112], [-6.528, 4.538, -14.044], [-1.494, 3.509, -14.046], [-2.97, 5.081, -12.162], [-5.058, 2.959, -12.161], [2.002, 4.034, -11.886], [-5.409, 5.473, -12.001], [-3.544, 7.524, -12.006], [-0.47, 4.528, -12.004], [-2.613, 2.574, -12.003], [0.007, 2.011, -11.811], [-2.009, 6.011, -10.088], [-1.368, 1.932, -9.827], [1.364, 2.065, -9.817], [-1.962, 4.021, -8.575], [-6.051, 3.988, -8.573], [2.008, 4.005, -8.464], [-4.006, 4.007, -7.16], [-0.023, 4.07, -7.061], [-3.982, 7.954, -7.058], [-4.005, 5.967, -5.666], [0.001, 2.002, -5.695], [-4.013, 2.046, -5.667], [-2.005, 2.005, -4.253], [-2.005, 6.015, -4.253], [-6.015, 6.015, -4.253], [-2.005, 4.01, -2.835], [-6.015, 4.01, -2.835], [2.005, 4.01, -2.835], [0.0, 0.0, -1.418], [0.0, 4.01, -1.418], [-4.01, 4.01, -1.418], [0.0, 2.005, 0.0], [0.0, 6.015, 0.0], [-4.01, 6.015, 0.0], [-2.005, 6.015, 1.418], [2.005, 2.005, 1.418], [-2.005, 2.005, 1.418], [-6.015, 4.01, 2.835], [2.005, 4.01, 2.835], [-2.005, 4.01, 2.835], [0.0, 4.01, 4.253], [-4.01, 4.01, 4.253], [0.0, 0.0, 4.253], [-0.045, 6.018, 5.666], [-3.966, 6.011, 5.667], [-0.002, 2.004, 5.694], [-5.954, 5.993, 7.059], [-2.07, 2.032, 7.059], [-2.005, 6.016, 7.161], [2.003, 4.012, 8.465], [-2.024, 3.97, 8.574], [-6.002, 4.053, 8.574], [-0.07, 0.645, 9.823], [0.063, 3.386, 9.827], [-4.016, 4.02, 10.086], [-0.01, 2.011, 11.806], [-0.572, 4.626, 12.002], [-5.524, 5.555, 12.004], [-2.524, 2.484, 12.007], [-3.47, 7.423, 12.005], [1.985, 4.022, 11.904], [-3.082, 4.979, 12.158], [-4.969, 3.059, 12.161], [-1.51, 3.512, 14.055], [-6.545, 4.53, 14.052], [0.481, 5.517, 14.113], [-4.526, 6.528, 14.113], [0.973, 3.028, 13.924], [-1.008, 1.0, 13.924], [-2.022, 6.023, 14.124], [-4.026, 4.017, 14.187], [-3.02, 5.034, 16.209], [-2.511, 2.513, 16.1], [1.994, 4.013, 15.976], [-5.534, 5.511, 16.101], [-5.024, 2.992, 16.211], [-0.517, 4.505, 16.105], [-0.015, 2.008, 15.976], [-3.514, 7.532, 16.102], [-4.521, 6.516, 18.132], [-4.018, 4.009, 18.227], [0.495, 5.515, 18.136], [0.993, 3.007, 18.033], [-6.522, 4.508, 18.139], [-2.013, 6.012, 18.236], [-1.516, 3.503, 18.135], [-1.01, 1.001, 18.043], [1.978, 4.007, 20.059], [-5.508, 5.516, 20.167], [-5.02, 3.006, 20.294], [-0.519, 4.502, 20.166], [0.014, 2.0, 20.06], [-3.522, 7.506, 20.169], [-3.014, 5.007, 20.297], [-2.508, 2.511, 20.171]]}, "structure_relaxed_in_r2scan": {"lattice_angstrom": [[4.01, 4.01, 0.0], [-8.019, 4.01, 0.0], [4.982, -0.991, 36.246]], "species": ["Ga", "Ga", "Ga", "Ga", "Ni", "Ni", "Ni", "Ni", "Ni", "Ni", "Ni", "Ga", "Ga", "Ga", "Ga", "Ni", "Ga", "Ga", "Ga", "As", "As", "As", "Ga", "Ga", "Ga", "As", "As", "As", "Ga", "Ga", "Ga", "As", "As", "As", "Ga", "Ga", "Ga", "As", "As", "As", "Ga", "Ga", "Ga", "As", "As", "As", "Ga", "Ga", "Ga", "As", "As", "As", "Ga", "Ga", "Ga", "As", "As", "As", "Ga", "Ga", "Ga", "Ni", "Ga", "Ga", "Ga", "Ga", "Ni", "Ni", "Ni", "Ni", "Ni", "Ni", "Ni", "Ga", "Ga", "Ga", "Ga", "Ni", "Ga", "Ni", "Ga", "Ni", "Ga", "Ni", "Ga", "Ni", "Ga", "Ni", "Ga", "Ni", "Ga", "Ni", "Ga", "Ni", "Ga", "Ni", "Ga", "Ni", "Ga", "Ni", "Ga"], "cartesian_positions_angstrom": [[-2.0, 6.025, -14.184], [-4.008, 4.015, -14.112], [-1.017, 1.028, -13.896], [1.024, 2.998, -13.892], [-4.506, 6.512, -14.126], [0.493, 5.534, -14.126], [-6.514, 4.532, -14.004], [-1.495, 3.509, -14.012], [-2.951, 5.092, -12.161], [-5.068, 2.948, -12.159], [2.009, 4.031, -11.891], [-5.382, 5.475, -11.977], [-3.558, 7.527, -12.007], [-0.448, 4.522, -12.007], [-2.636, 2.57, -11.985], [-0.003, 2.015, -11.793], [-2.001, 6.017, -10.081], [-1.373, 1.91, -9.821], [1.377, 2.094, -9.82], [-1.974, 4.018, -8.578], [-6.051, 3.999, -8.571], [2.003, 4.009, -8.43], [-4.01, 4.01, -7.161], [-0.031, 4.073, -7.055], [-3.983, 7.955, -7.052], [-4.006, 5.966, -5.66], [-0.001, 2.005, -5.69], [-4.015, 2.051, -5.662], [-2.005, 2.005, -4.253], [-2.005, 6.015, -4.253], [-6.015, 6.015, -4.253], [-2.005, 4.01, -2.835], [-6.015, 4.01, -2.835], [2.005, 4.01, -2.835], [0.0, 0.0, -1.418], [0.0, 4.01, -1.418], [-4.01, 4.01, -1.418], [0.0, 2.005, 0.0], [0.0, 6.015, 0.0], [-4.01, 6.015, 0.0], [-2.005, 6.015, 1.418], [2.005, 2.005, 1.418], [-2.005, 2.005, 1.418], [-6.015, 4.01, 2.835], [2.005, 4.01, 2.835], [-2.005, 4.01, 2.835], [0.0, 4.01, 4.253], [-4.01, 4.01, 4.253], [0.0, 0.0, 4.253], [-0.047, 6.019, 5.661], [-3.961, 6.01, 5.662], [-0.001, 2.004, 5.691], [-5.95, 5.983, 7.053], [-2.069, 2.035, 7.057], [-2.003, 6.013, 7.162], [2.004, 4.006, 8.43], [-2.009, 3.977, 8.579], [-6.006, 4.041, 8.576], [-0.093, 0.635, 9.817], [0.096, 3.389, 9.838], [-4.008, 4.023, 10.086], [-0.002, 1.988, 11.799], [-0.569, 4.653, 11.988], [-5.527, 5.575, 12.009], [-2.515, 2.468, 12.011], [-3.47, 7.4, 11.991], [1.97, 4.026, 11.893], [-3.091, 4.969, 12.168], [-4.955, 3.075, 12.17], [-1.51, 3.52, 14.015], [-6.555, 4.539, 14.022], [0.476, 5.526, 14.138], [-4.51, 6.507, 14.128], [0.965, 3.035, 13.901], [-1.006, 0.992, 13.9], [-2.02, 6.026, 14.123], [-4.025, 4.02, 14.195], [-3.044, 5.064, 16.221], [-2.51, 2.53, 16.091], [2.003, 4.009, 15.956], [-5.549, 5.504, 16.094], [-5.008, 2.972, 16.218], [-0.526, 4.502, 16.103], [-0.03, 2.022, 15.956], [-3.505, 7.545, 16.097], [-4.538, 6.539, 18.116], [-4.014, 4.012, 18.226], [0.496, 5.515, 18.134], [0.99, 3.006, 18.014], [-6.502, 4.492, 18.14], [-2.015, 6.009, 18.241], [-1.513, 3.498, 18.121], [-1.009, 1.007, 18.035], [1.96, 4.018, 20.037], [-5.502, 5.533, 20.158], [-5.031, 3.021, 20.299], [-0.53, 4.499, 20.155], [0.03, 1.992, 20.039], [-3.534, 7.501, 20.163], [-3.008, 5.003, 20.308], [-2.501, 2.521, 20.165]]}}, {"contact_face": "(100)", "contact_strains_percent": [-1.5, -1.5], "area_angstrom2": 80.4, "formula": "As47Ga90Ni40", "electron_barrier_eV": 0.63, "hole_barrier_eV": 0.59, "interface_energy_J_per_m2": 1.15, "k_mesh": [4, 4, 1], "largest_force_eV_per_angstrom": 0.081, "relaxation_settled": true, "thickest_mixed_layer_angstrom": 0.0, "contact_atoms": 90, "contact_atoms_over_3.6_angstrom_from_the_semiconductors": 70, "structure_from_the_learned_potential": {"lattice_angstrom": [[4.01, 8.019, 0.0], [-8.019, 4.01, 0.0], [-1.12, 5.547, 39.226]], "species": ["Ga", "Ga", "Ga", "Ga", "Ga", "Ga", "Ga", "Ga", "Ga", "Ga", "Ni", "Ni", "Ni", "Ni", "Ni", "Ni", "Ni", "Ni", "Ni", "Ni", "Ga", "Ga", "Ga", "Ga", "Ga", "Ga", "Ga", "Ga", "Ga", "Ga", "As", "As", "As", "As", "As", "As", "Ga", "Ga", "Ga", "Ga", "Ga", "As", "As", "As", "As", "As", "Ga", "Ga", "Ga", "Ga", "Ga", "As", "As", "As", "As", "As", "Ga", "Ga", "Ga", "Ga", "Ga", "As", "As", "As", "As", "As", "Ga", "Ga", "Ga", "Ga", "Ga", "As", "As", "As", "As", "As", "Ga", "Ga", "Ga", "Ga", "Ga", "As", "As", "As", "As", "As", "Ga", "Ga", "Ga", "Ga", "Ga", "As", "As", "As", "As", "As", "Ga", "Ga", "Ga", "Ga", "Ga", "As", "As", "As", "As", "As", "Ga", "Ga", "Ga", "Ga", "Ga", "As", "As", "As", "As", "As", "As", "Ga", "Ga", "Ga", "Ga", "Ga", "Ga", "Ga", "Ga", "Ga", "Ga", "Ni", "Ni", "Ni", "Ni", "Ni", "Ni", "Ni", "Ni", "Ni", "Ni", "Ga", "Ga", "Ga", "Ga", "Ga", "Ga", "Ga", "Ga", "Ga", "Ga", "Ni", "Ni", "Ni", "Ni", "Ni", "Ni", "Ni", "Ni", "Ni", "Ni", "Ga", "Ga", "Ga", "Ga", "Ga", "Ga", "Ga", "Ga", "Ga", "Ga", "Ni", "Ni", "Ni", "Ni", "Ni", "Ni", "Ni", "Ni", "Ni", "Ni"], "cartesian_positions_angstrom": [[-1.519, 4.196, -16.702], [-1.91, 1.364, -16.707], [1.374, 3.823, -16.694], [-1.154, 7.061, -16.694], [1.753, 6.625, -16.692], [-7.02, 4.964, -16.681], [-0.753, 9.836, -16.619], [-3.414, 10.17, -16.61], [-4.32, 4.588, -16.612], [-3.851, 7.45, -16.602], [0.103, 5.432, -15.369], [-0.259, 2.572, -15.369], [3.429, 7.782, -15.26], [0.425, 8.23, -15.263], [-2.696, 5.796, -15.147], [-5.47, 6.223, -15.132], [-3.125, 3.003, -15.135], [-5.06, 9.022, -15.068], [-5.885, 3.396, -14.9], [-2.271, 8.65, -14.884], [-1.862, 1.328, -13.904], [1.684, 6.682, -13.84], [-1.472, 4.136, -13.811], [1.3, 3.846, -13.801], [-1.03, 6.937, -13.751], [-7.149, 5.094, -13.73], [-3.556, 10.237, -13.581], [-3.896, 7.407, -13.584], [-4.254, 4.619, -13.583], [-0.58, 9.835, -13.557], [-0.098, 3.963, -11.811], [-4.031, 6.016, -11.499], [-0.015, 6.394, -11.425], [0.047, 1.132, -11.327], [-0.066, 9.396, -11.246], [-3.932, 10.61, -11.193], [-5.98, 5.908, -9.994], [-2.056, 1.921, -10.005], [-2.066, 6.086, -9.985], [2.015, 6.138, -9.908], [-1.928, 10.065, -9.854], [1.986, 4.0, -8.653], [-1.983, 4.0, -8.639], [-2.08, 8.027, -8.489], [-5.922, 4.023, -8.43], [1.996, 8.054, -8.417], [0.004, 4.008, -7.169], [-4.076, 8.012, -7.102], [-3.918, 4.005, -7.072], [-0.053, 8.008, -7.063], [-7.983, 4.014, -7.054], [-4.004, 1.999, -5.665], [-4.005, 6.016, -5.673], [-4.018, 10.011, -5.673], [0.006, 2.032, -5.688], [-0.006, 5.984, -5.691], [2.005, 6.015, -4.253], [-2.005, 2.005, -4.253], [-2.005, 6.015, -4.253], [-2.005, 10.024, -4.253], [-6.015, 6.015, -4.253], [2.005, 8.019, -2.835], [-2.005, 4.01, -2.835], [-2.005, 8.019, -2.835], [-6.015, 4.01, -2.835], [2.005, 4.01, -2.835], [-4.01, 8.019, -1.418], [4.01, 8.019, -1.418], [0.0, 4.01, -1.418], [0.0, 8.019, -1.418], [-4.01, 4.01, -1.418], [-4.01, 10.024, 0.0], [0.0, 2.005, 0.0], [0.0, 6.015, 0.0], [-4.01, 2.005, 0.0], [-4.01, 6.015, 0.0], [-2.005, 6.015, 1.418], [-2.005, 10.024, 1.418], [-6.015, 6.015, 1.418], [2.005, 6.015, 1.418], [-2.005, 2.005, 1.418], [-2.005, 8.019, 2.835], [-6.015, 4.01, 2.835], [2.005, 4.01, 2.835], [2.005, 8.019, 2.835], [-2.005, 4.01, 2.835], [0.0, 4.01, 4.253], [0.0, 8.019, 4.253], [-4.01, 4.01, 4.253], [-4.01, 8.019, 4.253], [0.0, 0.0, 4.253], [0.009, 6.006, 5.673], [-4.008, 2.01, 5.663], [-4.04, 6.02, 5.687], [-4.015, 10.027, 5.672], [0.026, 1.998, 5.69], [-2.013, 6.052, 7.054], [-1.998, 1.952, 7.061], [-2.003, 10.118, 7.071], [2.009, 5.947, 7.101], [-6.017, 6.017, 7.168], [-2.045, 4.0, 8.413], [-2.026, 8.114, 8.429], [1.986, 7.943, 8.485], [-6.016, 4.031, 8.642], [-6.014, 7.998, 8.651], [-0.05, 8.092, 9.855], [-0.132, 4.02, 9.906], [3.922, 7.968, 9.983], [-3.912, 8.057, 9.991], [-3.934, 3.955, 9.998], [-0.594, 6.089, 11.194], [-3.385, 1.938, 11.24], [-3.152, 6.057, 11.322], [-0.383, 1.991, 11.426], [-4.029, 10.009, 11.494], [-5.973, 5.93, 11.811], [0.191, 9.444, 13.55], [-2.62, 9.783, 13.562], [2.609, 6.136, 13.589], [-0.213, 6.463, 13.582], [-3.093, 6.885, 13.721], [-0.929, 0.98, 13.759], [-5.857, 7.324, 13.804], [-6.148, 4.552, 13.804], [-0.666, 3.688, 13.863], [-3.334, 4.151, 13.896], [-1.398, 8.158, 14.871], [1.365, 7.761, 14.9], [1.001, 4.97, 15.086], [-5.016, 2.896, 15.114], [-4.212, 8.566, 15.122], [-3.781, 11.338, 15.139], [-2.232, 2.432, 15.274], [-1.784, 5.437, 15.257], [-4.576, 5.759, 15.362], [0.592, 2.109, 15.377], [2.594, 6.171, 16.592], [-2.572, 9.714, 16.612], [0.147, 9.276, 16.616], [-0.176, 6.619, 16.607], [-0.62, 3.762, 16.689], [-2.959, 7.027, 16.679], [-1.033, 0.848, 16.678], [-5.811, 7.388, 16.693], [-3.393, 4.105, 16.704], [-6.184, 4.491, 16.705], [-4.189, 8.591, 18.114], [-4.57, 5.746, 18.145], [-5.01, 2.87, 18.168], [-1.389, 8.164, 18.233], [1.008, 5.01, 18.099], [0.592, 2.118, 18.121], [-3.8, 11.303, 18.108], [-1.783, 5.409, 18.114], [-2.248, 2.464, 18.109], [1.374, 7.73, 18.166], [-2.624, 9.751, 19.659], [-3.009, 6.942, 19.645], [-3.384, 4.139, 19.608], [0.221, 9.351, 19.669], [2.614, 6.144, 19.614], [-5.808, 7.359, 19.554], [-6.22, 4.523, 19.588], [-0.186, 6.539, 19.647], [-0.61, 3.746, 19.539], [-0.998, 0.91, 19.587], [-4.272, 8.539, 21.115], [-4.664, 5.762, 21.069], [-5.011, 2.97, 21.09], [-1.397, 8.127, 21.105], [1.018, 4.898, 21.05], [0.585, 2.16, 20.994], [-3.844, 11.372, 21.117], [-1.741, 5.286, 21.109], [-2.136, 2.544, 21.087], [1.457, 7.75, 21.125]]}, "structure_relaxed_in_r2scan": {"lattice_angstrom": [[4.01, 8.019, 0.0], [-8.019, 4.01, 0.0], [-1.133, 5.55, 39.274]], "species": ["Ga", "Ga", "Ga", "Ga", "Ga", "Ga", "Ga", "Ga", "Ga", "Ga", "Ni", "Ni", "Ni", "Ni", "Ni", "Ni", "Ni", "Ni", "Ni", "Ni", "Ga", "Ga", "Ga", "Ga", "Ga", "Ga", "Ga", "Ga", "Ga", "Ga", "As", "As", "As", "As", "As", "As", "Ga", "Ga", "Ga", "Ga", "Ga", "As", "As", "As", "As", "As", "Ga", "Ga", "Ga", "Ga", "Ga", "As", "As", "As", "As", "As", "Ga", "Ga", "Ga", "Ga", "Ga", "As", "As", "As", "As", "As", "Ga", "Ga", "Ga", "Ga", "Ga", "As", "As", "As", "As", "As", "Ga", "Ga", "Ga", "Ga", "Ga", "As", "As", "As", "As", "As", "Ga", "Ga", "Ga", "Ga", "Ga", "As", "As", "As", "As", "As", "Ga", "Ga", "Ga", "Ga", "Ga", "As", "As", "As", "As", "As", "Ga", "Ga", "Ga", "Ga", "Ga", "As", "As", "As", "As", "As", "As", "Ga", "Ga", "Ga", "Ga", "Ga", "Ga", "Ga", "Ga", "Ga", "Ga", "Ni", "Ni", "Ni", "Ni", "Ni", "Ni", "Ni", "Ni", "Ni", "Ni", "Ga", "Ga", "Ga", "Ga", "Ga", "Ga", "Ga", "Ga", "Ga", "Ga", "Ni", "Ni", "Ni", "Ni", "Ni", "Ni", "Ni", "Ni", "Ni", "Ni", "Ga", "Ga", "Ga", "Ga", "Ga", "Ga", "Ga", "Ga", "Ga", "Ga", "Ni", "Ni", "Ni", "Ni", "Ni", "Ni", "Ni", "Ni", "Ni", "Ni"], "cartesian_positions_angstrom": [[-1.523, 4.188, -16.704], [-1.915, 1.346, -16.735], [1.396, 3.834, -16.697], [-1.163, 7.077, -16.712], [1.772, 6.639, -16.725], [-6.991, 4.952, -16.7], [-0.764, 9.836, -16.644], [-3.387, 10.148, -16.639], [-4.312, 4.576, -16.616], [-3.823, 7.459, -16.617], [0.098, 5.441, -15.409], [-0.24, 2.558, -15.409], [3.496, 7.764, -15.276], [0.377, 8.249, -15.263], [-2.703, 5.82, -15.12], [-5.434, 6.204, -15.124], [-3.144, 2.995, -15.128], [-5.001, 9.004, -15.075], [-5.873, 3.368, -14.887], [-2.267, 8.658, -14.844], [-1.847, 1.312, -13.964], [1.708, 6.68, -13.945], [-1.457, 4.138, -13.83], [1.313, 3.853, -13.82], [-1.004, 6.934, -13.727], [-7.145, 5.089, -13.732], [-3.559, 10.232, -13.541], [-3.891, 7.411, -13.551], [-4.248, 4.6, -13.569], [-0.567, 9.834, -13.518], [-0.089, 3.976, -11.831], [-4.037, 5.996, -11.484], [-0.061, 6.477, -11.373], [0.044, 1.144, -11.315], [-0.076, 9.386, -11.195], [-3.937, 10.624, -11.161], [-6.001, 5.919, -9.98], [-2.037, 1.899, -9.997], [-2.065, 6.076, -9.964], [1.997, 6.144, -9.92], [-1.954, 10.055, -9.813], [1.972, 4.007, -8.639], [-1.989, 3.99, -8.625], [-2.099, 8.019, -8.454], [-5.927, 4.027, -8.408], [1.991, 8.043, -8.394], [-0.006, 4.01, -7.168], [-4.092, 8.014, -7.091], [-3.922, 4.002, -7.067], [-0.061, 8.007, -7.058], [-7.985, 4.016, -7.048], [-4.006, 1.999, -5.656], [-4.008, 6.014, -5.664], [-4.02, 10.015, -5.664], [0.005, 2.034, -5.679], [-0.007, 5.984, -5.681], [2.005, 6.015, -4.253], [-2.005, 2.005, -4.253], [-2.005, 6.015, -4.253], [-2.005, 10.024, -4.253], [-6.015, 6.015, -4.253], [2.005, 8.019, -2.835], [-2.005, 4.01, -2.835], [-2.005, 8.019, -2.835], [-6.015, 4.01, -2.835], [2.005, 4.01, -2.835], [-4.01, 8.019, -1.418], [4.01, 8.019, -1.418], [0.0, 4.01, -1.418], [0.0, 8.019, -1.418], [-4.01, 4.01, -1.418], [-4.01, 10.024, 0.0], [0.0, 2.005, 0.0], [0.0, 6.015, 0.0], [-4.01, 2.005, 0.0], [-4.01, 6.015, 0.0], [-2.005, 6.015, 1.418], [-2.005, 10.024, 1.418], [-6.015, 6.015, 1.418], [2.005, 6.015, 1.418], [-2.005, 2.005, 1.418], [-2.005, 8.019, 2.835], [-6.015, 4.01, 2.835], [2.005, 4.01, 2.835], [2.005, 8.019, 2.835], [-2.005, 4.01, 2.835], [0.0, 4.01, 4.253], [0.0, 8.019, 4.253], [-4.01, 4.01, 4.253], [-4.01, 8.019, 4.253], [0.0, 0.0, 4.253], [0.006, 6.005, 5.664], [-4.009, 2.01, 5.655], [-4.042, 6.02, 5.679], [-4.012, 10.026, 5.662], [0.027, 1.998, 5.68], [-2.015, 6.05, 7.049], [-1.996, 1.946, 7.053], [-2.002, 10.115, 7.068], [2.008, 5.933, 7.087], [-6.018, 6.008, 7.166], [-2.034, 3.996, 8.39], [-2.028, 8.11, 8.409], [2.0, 7.928, 8.447], [-6.003, 4.028, 8.627], [-6.017, 7.988, 8.632], [-0.033, 8.066, 9.808], [-0.133, 4.003, 9.913], [3.936, 7.969, 9.964], [-3.924, 8.033, 9.978], [-3.909, 3.976, 9.993], [-0.598, 6.085, 11.159], [-3.368, 1.924, 11.186], [-3.149, 6.053, 11.302], [-0.484, 1.955, 11.378], [-4.025, 10.002, 11.475], [-5.995, 5.95, 11.817], [0.196, 9.444, 13.507], [-2.6, 9.792, 13.522], [2.6, 6.144, 13.568], [-0.213, 6.461, 13.544], [-3.094, 6.885, 13.706], [-0.924, 0.991, 13.744], [-5.858, 7.336, 13.814], [-6.142, 4.571, 13.805], [-0.684, 3.707, 13.928], [-3.318, 4.159, 13.942], [-1.39, 8.176, 14.859], [1.341, 7.756, 14.88], [1.0, 5.008, 15.091], [-5.018, 2.862, 15.069], [-4.178, 8.6, 15.088], [-3.783, 11.327, 15.11], [-2.249, 2.376, 15.272], [-1.768, 5.511, 15.263], [-4.555, 5.767, 15.386], [0.587, 2.108, 15.408], [2.599, 6.183, 16.587], [-2.556, 9.719, 16.616], [0.129, 9.282, 16.641], [-0.174, 6.644, 16.631], [-0.637, 3.777, 16.704], [-2.945, 7.058, 16.69], [-1.041, 0.838, 16.688], [-5.809, 7.406, 16.678], [-3.388, 4.093, 16.719], [-6.164, 4.478, 16.697], [-4.184, 8.606, 18.099], [-4.56, 5.764, 18.119], [-5.014, 2.854, 18.214], [-1.388, 8.18, 18.304], [1.02, 5.032, 18.09], [0.595, 2.112, 18.107], [-3.784, 11.297, 18.078], [-1.785, 5.436, 18.128], [-2.258, 2.447, 18.125], [1.361, 7.741, 18.194], [-2.646, 9.76, 19.694], [-3.019, 6.943, 19.676], [-3.387, 4.154, 19.629], [0.228, 9.359, 19.714], [2.625, 6.16, 19.63], [-5.794, 7.368, 19.543], [-6.224, 4.516, 19.592], [-0.18, 6.543, 19.67], [-0.619, 3.753, 19.53], [-0.992, 0.893, 19.604], [-4.293, 8.538, 21.154], [-4.699, 5.771, 21.082], [-5.02, 2.984, 21.132], [-1.396, 8.128, 21.148], [1.018, 4.886, 21.041], [0.592, 2.174, 20.947], [-3.851, 11.376, 21.18], [-1.712, 5.279, 21.132], [-2.117, 2.544, 21.109], [1.468, 7.753, 21.188]]}}], "notes_on_the_results": {"notes": ["the search could add or remove atoms at the chemical potentials given, as if from a reservoir, and the interface energy includes what that gained; had the two crystals been their only source, with pure elements left over, the same cells would give 1.20 J/m², or less if those elements reacted in turn", "the calculated gap is 0.2 to 0.4 eV narrower than the measured one"]}, "run_times": ["structure search with the learned potential PET-MAD, 4 runs (101 to 178 atoms): 308 to 1,174 s each on 16 vCPUs (AMD EPYC, Intel Xeon).", "r²SCAN relaxation in our DFT code, 3 runs (101 to 177 atoms): 164 to 397 s each on 16 vCPUs (AMD EPYC, Intel Xeon).", "r²SCAN single point in our DFT code (136 atoms): 1,710 s on 16 vCPUs (Intel Xeon).", "r²SCAN single point in our DFT code (101 atoms): 213 s on 16 vCPUs (Intel Xeon).", "r²SCAN single point in our DFT code (177 atoms): 420 s on 60 vCPUs (AMD EPYC)."]}